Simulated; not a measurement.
{"formula": "BiGaTe", "space_group": "Cm", "property": "point defect", "of": {"defect": "O on Te's site", "site": ["Te", "2a", 0.7798, 0, 0.2101]}, "method": {"name": "r²SCAN+rVV10 supercell at one k-point, searched from several starting structures in PBEsol, corrected for its size, and set against HSE06's band edges", "program": "VASP 6.6.1, with our DFT code for the band edges and the permittivity, and pydefect 0.10.1 for the correction"}, "notes": ["Charges from +2 to −2 were calculated, in a supercell of 48 atoms whose images lie 10.8 Å apart. There, at one mean-value k-point, away from Γ, VASP relaxed 20 defect structures with PBEsol, and then, with r²SCAN+rVV10, the best at each charge that the defect held. A relaxation stops, often at its first step in the second functional, once it is predicted to gain under 4 meV more in the first or 8 meV in the second, and that gain is counted. One that runs out of steps may have up to 50 meV left. The size correction (after Kumagai and Oba) uses a static permittivity of 9.5 to 13.8 by axis. Of two sites it is on the one that is lowest at a charge of 0, by 0.05 eV in PBEsol. Its other charges were started only there, and on another site its levels may differ.", "The remaining notes are on the crystal's structure and ground state.", "The ground state's two gaps alone don't show whether spin–orbit coupling has inverted the bands.", "Without spin–orbit coupling, the gap in r²SCAN+rVV10 of a compound of Pb, Bi or Po can be far wider than the real one, as it is in PbTe and Bi₂Te₃.", "With spin–orbit coupling a gap in r²SCAN+rVV10 is usually too narrow, unless the bands are inverted, so it needn't be nearer the real one than the gap without."], "caution": "Some of these results are doubtful; see the notes after them.", "structure": {"cell": {"a": 16.307, "b": 4.151, "c": 6.856, "beta": 115.49}, "sites": [["Bi", "2a", 0, 0, 0], ["Bi", "2a", 0.4931, 0, 0.678], ["Ga", "2a", 0.1836, 0, 0.2512], ["Ga", "2a", 0.674, 0, 0.7872], ["Te", "2a", 0.2502, 0, 0.6809], ["Te", "2a", 0.7798, 0, 0.2101]], "relaxed_in": "r²SCAN+rVV10", "starting_structure": "a calculated one from the Alexandria database"}, "values": {"host_band_gap_eV": 1.5, "stable_charges": [0], "transition_levels": [], "formation_energy_with_fermi_level_at_valence_band_top_eV": {"0": 1.4, "-1": 3.1, "-2": 4.43}, "formation_energy_with_fermi_level_in_mid_gap_eV": 1.4, "growth_for_these_energies": {"favours_the_defect": "most", "chemical_potentials_from_elements_at_0_K_eV": {"O": -3.59, "Te": -0.83}, "in_equilibrium_with": ["the phases into which the crystal would decompose, in its place", "solid GaTe from the Materials Project", "solid GaO from our own calculations"]}}, "ground_state": {"method": "r²SCAN+rVV10", "program": "our DFT code", "energy_above_hull_meV_per_atom": 52, "magnetic_order": "none"}, "notes_on_the_results": {"notes": ["Aligned by the mean electrostatic potential, HSE06's valence-band top lies 0.13 eV below r²SCAN+rVV10's, and its conduction-band bottom 0.20 eV above r²SCAN+rVV10's, whose gap is 1.16 eV with the supercell's settings. These values leave out spin–orbit coupling, which narrows the ground state's gap by 0.59 eV. Unless it is said below, a deep level stays put while those edges move, so its depth changes by that edge's shift.", "The defect is neutral at every Fermi level, with no level in the gap. No negative state was found to be stable in the gap (though the crossing (0/−2) lies only 0.02 eV inside the conduction band).", "At a charge of 0, it has 3 Ga at 1.98 to 2.01 Å, where Te had 3 Ga at 2.66 to 2.69 Å, and lies 0.9 Å off the site.", "At a charge of −2 it or the atoms near it can rearrange, but the best such structure that was found misses being stable by 0.04 eV where it comes nearest: it has 3 Ga at 1.90 to 2.06 Å, where Te had 3 Ga at 2.66 to 2.69 Å, and lies 1.0 Å off the site, and one Ga atom has moved 1.6 Å towards the defect's site.", "These energies put the crystal 52 meV per atom above its competing phases of other formulas, so it is taken as level with them, which narrows the chemical potentials' range or fixes them.", "With the Fermi level at the valence-band top, the formation energy is 4.09 eV at a charge of +2. By these runs that charge is never stable, and in a larger cell the defect may not keep it.", "O₂ is taken as no richer than at 1000 K and 1 bar, and all else is at 0 K. No growth is in equilibrium with so unstable a crystal. Its own atoms' chemical potentials are on average 0.05 eV higher than those that are used, and one element's may be many times that, which would shift the formation energies, but not the levels.", "At a charge of −1, where it isn't stable, the last carriers may be the band's own, which only so small a cell holds near the defect. An electron that might trap itself beside it wasn't sought. Only the nearest neighbours are listed, so longer bonds may be left out."], "on_the_method": {"known_error": "This sort of defect wasn't checked systematically, but donors' levels deeper than 0.1 eV were 0.4 eV from measured ones on average, and anion vacancies' 0.6 eV; formation energies were 0.5 eV off for Schottky and Frenkel pairs, nearly all in halides, and a like calculation of neutral oxygen vacancies was 0.8 eV off."}}, "run_times": {"this_property": ["Our DFT code, r²SCAN single point, 2 runs (6 atoms): 8 s (48 k-points) and 18 s (200 k-points) on 4 vCPUs (AMD EPYC).", "Our DFT code, r²SCAN single point with band energies, 5 runs (6 atoms): from 10 s (48 k-points, bands at 11 k-points) to 24 s (135 k-points, bands at 4 k-points) on 4 vCPUs, summing to 90 s.", "Our DFT code, HSE06 single point with band energies (6 atoms, 80 k-points, bands at 5 k-points): 3.4 min on 16 vCPUs (Intel Xeon).", "Our DFT code, r²SCAN DFPT Γ-point phonons, permittivity and Born charges with their ground state (6 atoms, 135 k-points, 525-point k-mesh for the density and further k-points of its own for the field's response): 2.6 min on 16 vCPUs (Intel Xeon).", "pydefect, finite-size charge corrections, 17 runs: 2 to 3 s each on 4 vCPUs, summing to 36 s.", "Its runs, timed or not, include those on the perfect crystal, and any on an element, but not those behind its hull of competing phases."]}}